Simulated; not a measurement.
{"formula": "Cs3Rb4NaCl8", "space_group": "R-3m", "property": "refractive index and optical absorption", "method": {"name": "r²SCAN+rVV10 by independent particles, moved to HSE06's gap, without excitons, local fields, phonons or spin–orbit coupling", "program": "dft", "known_error": "In our tests on 54 crystals with direct gaps over 1.2 eV, it missed the refractive index measured below the gap by 3% on average, while Abbe numbers were about a quarter too high, and absorption near the edge was often only half the measured."}, "notes": ["The onsets rest on HSE06's gap, which is too narrow in such halides, and leave out excitons, which lower a real edge and so take back part of that error. In our tests on five, that gap lay from 1.5 eV under the measured edge of absorption to 0.3 above it.", "The remaining notes are on the crystal's structure and ground state.", "The gap of a halide in r²SCAN+rVV10 is typically 25 to 35% too narrow, by our tests."], "caution": "Some of these results are doubtful; see the notes after them.", "values": {"refractive_index_at_long_wavelengths": 1.56, "electronic_permittivity": 2.45, "refractive_index_at_589_nm": 1.58, "birefringence_at_long_wavelengths": 0.0, "birefringence_at_589_nm": 0.0, "abbe_number": 48, "onset_of_direct_absorption_at_1_per_μm_eV": 6.09, "onset_above_band_gap_eV": 0.03, "onset_of_direct_absorption_at_10_per_μm_eV": 6.89, "direct_absorption_at_589_nm_per_μm": 0, "efficiency_of_an_ideal_solar_cell_0.5_μm_thick_by_direct_absorption_percent": 0.0}, "structure": {"cell": {"a": 9.356, "c": 22.849}, "sites": [["Cs", "9d", 0.5, 0, 0.5], ["Rb", "3a", 0, 0, 0], ["Rb", "9e", 0.5, 0, 0], ["Na", "3b", 0, 0, 0.5], ["Cl", "6c", 0, 0, 0.2561], ["Cl", "18h", 0.1543, 0.8457, 0.5825]], "relaxed_in": "r²SCAN+rVV10", "starting_structure": "a calculated one from the Alexandria database"}, "ground_state": {"method": "r²SCAN+rVV10", "program": "dft", "energy_above_hull_meV_per_atom": 59, "magnetic_order": "none"}, "notes_on_the_results": {"notes": ["Every transition is moved up by 0.80 eV, which makes the least direct gap 6.06 eV, as in HSE06. That is also its band gap. The calculated cell is nearly 4 copies of a smaller one, whose bands it folds together, so the least direct gap here may be an indirect gap of that smaller cell.", "The transition across r²SCAN+rVV10's least direct gap, at Γ in this cell's folded zone, is allowed: its Kane energy 2|p|²/m is 3.59 eV, as a mean over polarisations (3.5 across c and 3.7 along c). That is summed over the 4 transitions within about 0.03 eV of the lowest. Another strong transition lies only 0.07 eV higher, and isn't counted.", "Up to 13 eV, the mean ε₂, smoothed by 0.1 eV, has peaks of 2.8 at 8.9 eV, 3.5 at 10.8 eV and 2.7 at 11.8 eV.", "Spin–orbit coupling, which is left out, narrows the band gap by 0.06 eV, and may move the onsets by as much.", "The remaining notes are on the crystal's structure and ground state.", "The crystal's relaxation began in space group C2/m with 16 atoms in the primitive cell, and ended within 0.03 Å of the higher symmetry of space group R-3m."]}, "run_times": {"this_property": ["HSE06 single point with band energies (16 atoms, 2×2×2 k-mesh, bands at 1 k-point): 24 s on 16 vCPUs (Intel Xeon).", "r²SCAN+rVV10 single point with independent-particle optics, 2 runs (16 atoms, 3×3×3 k-mesh): 1.7 min (1 k-point for the optics, 53 empty bands) and 21 min (98 empty bands, k·p interpolation between the k-points) on 4 vCPUs (Intel Xeon).", "Together these used 95 vCPU-minutes."]}}